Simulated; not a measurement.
{"material": "amorphous SiO₂/largely crystalline HfO₂ with an oxide layer of 50% Gd and 50% Zr", "family": "dipole layers between amorphous silica and largely crystalline hafnia", "design": {"dopant": "Gd", "codopant": "Zr", "share": 50}, "added_cations_1e14_per_cm2": {"Gd": 3.63, "Zr": 3.63}, "method": "Learned potentials made this structure. NEP89 quenched the two films, and PET-MAD relaxed them, and then, with every mass set to 25 u, melted the middle of the stack at 5000 K, held it at 3200 K for 4.5 ps, cooled it to 1400 K in 9 ps and then to 100 K, and relaxed it. r²SCAN in VASP at 420 eV (PAW, Γ point, dipole correction) then relaxed it for up to 12 steps, towards 0.12 eV/Å. Atoms tagged 0 stayed where the potentials put them, and those tagged 2 moved as one body. A threshold shift is the vacuum step of a blank, which is the same stack with a layer of HfO₂, less this stack's. The learned potential is poor for open 4f shells, so it melted Y in place of Gd, and only the DFT relaxation tells the two apart. There Gd is trivalent, with its 4f electrons held in the core, so their levels are left out of the gap. Our DFT code has no PAW file of Eu, Gd or Yb with 4f in the core, so VASP calculated these cells. The undoped ones are our DFT code's.", "check_against_measurements": "This method missed its check: for six elements, differences between mean shifts were 0.32 V off, where 0.25 was allowed and predicting no change gives 0.44. That supports a large change's direction, and not its size. The other quantities are unchecked. Measured with Gd alone, in other stacks: about −0.35 V from a cap of unknown dose, though +0.11 V without the gate's silicon overlayer (Caraveo-Frescas et al., Applied Physics Letters, 2012). No measured shift was compared for Zr.", "limits": "There is no silicon channel, gate metal or fixed charge, and the layer was put at the interface by hand. The potentials have no explicit long-range electrostatics. PET-MAD's energies favour large dipoles more than r²SCAN's do, so it probably exaggerates differences between layers. The slab's free faces can set its gap. The melt's height is fixed by an assumed volume for each oxide, which the added thickness mostly repeats.", "note": "This is one small glass. Its step scatters from glass to glass by 0.6 to 1.2 V, depending on the layer, so only the mean of many is a prediction. A state's shares are of its weight inside VASP's PAW spheres, and another division would give other shares.", "zero_of_the_shifts": "The blank only adds HfO₂ to HfO₂, which should shift nothing, yet its vacuum step lies 0.26 ± 0.05 V from that of the stack with no layer, for an unknown cause. So the zero of these shifts is unsure by about that much, and those from the blank were mostly more negative than the measured ones. This layer's mean shift is negative from the blank and positive from the stack with no layer, so the calculation doesn't show which way it moves a threshold.", "threshold_shift_of_all_cells_V": {"mean": -0.202, "standard_error": 0.063, "cells": 128, "mean_from_the_stack_with_no_layer": 0.063}, "r2SCAN": {"vacuum_step_hafnia_less_silica_eV": -1.214, "slab_gap_eV": 4.291, "highest_filled_state_shares": {"Si": 0.0, "O": 0.93, "Hf": 0.06, "Gd": 0.0, "Zr": 0.0}, "lowest_empty_state_shares": {"Si": 0.0, "O": 0.13, "Hf": 0.84, "Gd": 0.01, "Zr": 0.02}, "threshold_shift_V": -0.205, "largest_force_left_eV_per_angstrom": 0.054, "dopants": {"Gd": {"effective_coordination_number": 5.47, "oxygen_bond_angstrom": 2.291, "share_of_its_oxygens_on_Si": 0.42, "share_of_its_oxygens_on_Hf": 0.63}, "Zr": {"effective_coordination_number": 4.97, "oxygen_bond_angstrom": 2.064, "share_of_its_oxygens_on_Si": 0.33, "share_of_its_oxygens_on_Hf": 0.67}}, "Si_O_Si_bridges": 39, "oxygens_on_one_Si": 18, "O_O_bonds": 0}, "structure_from_the_learned_potentials": {"cell_angstrom": [10.5, 10.5, 29.0], "elements": "Si O O Si Si Si Si O O Si Si O Si O O O O O O Si O O Si O O O O Si O Si O Si O O O O O O Si O O O Si O Si O Si Si O Si O Si Si O O Si O O O O O O O Si O Si O O O O O O O O O Hf Hf Hf O O O Hf O Hf O Hf O Hf Hf Hf O O O Hf O O Hf Hf O O Hf Hf O O O Hf O O Hf O O Hf O O O O O Hf Hf O O Hf O O Hf O O Hf Hf O O O O O O O O O O O Hf O O O Gd O O O O Gd Zr O O Zr Gd Zr O O O Gd O O Zr O O O", "tags": "0001100000110101011101100110010111110111010011111000110111100100101010101212122222122221221121121121212111221112112121221122122221112112112111221111111111111111111111", "positions_angstrom": [[0.76, 0.581, 5.776], [4.452, 4.374, 7.942], [8.65, 3.185, 6.665], [0.062, 5.724, 12.743], [9.168, 5.177, 10.174], [4.683, 7.5, 6.475], [5.706, 1.906, 5.868], [0.191, 9.733, 6.482], [2.17, 0.05, 5.123], [8.631, 1.666, 6.076], [6.639, 6.347, 10.411], [5.042, 6.289, 10.092], [9.533, 9.768, 7.625], [7.245, 7.132, 11.681], [4.379, 6.017, 5.862], [10.073, 4.828, 11.466], [1.183, 1.844, 6.701], [1.446, 1.181, 10.357], [7.522, 4.956, 10.373], [2.892, 1.706, 13.965], [5.341, 3.475, 5.604], [5.736, 10.252, 9.338], [3.265, 5.752, 13.332], [3.704, 10.429, 7.378], [3.813, 7.754, 7.831], [4.482, 1.641, 14.357], [9.502, 6.765, 9.941], [9.352, 4.511, 7.269], [2.787, 3.875, 5.965], [8.576, 3.893, 14.264], [4.206, 8.718, 5.485], [9.861, 3.691, 16.803], [10.177, 9.932, 9.135], [0.413, 4.903, 16.345], [9.354, 2.948, 15.423], [6.163, 1.292, 11.666], [7.197, 1.58, 5.325], [7.545, 9.723, 11.207], [3.221, 4.296, 9.076], [8.59, 8.686, 15.597], [8.646, 0.603, 7.318], [3.316, 3.538, 10.508], [1.56, 3.396, 6.912], [2.054, 3.38, 8.458], [3.769, 7.044, 9.318], [4.283, 4.545, 13.058], [3.624, 8.475, 11.842], [2.833, 1.955, 10.694], [3.258, 8.203, 10.283], [7.62, 7.162, 7.624], [9.89, 1.242, 5.082], [4.726, 0.668, 8.408], [6.032, 10.321, 10.962], [3.001, 1.839, 12.317], [8.622, 8.436, 7.621], [10.483, 0.466, 10.406], [7.095, 7.199, 9.119], [3.859, 1.299, 9.625], [1.668, 5.56, 12.912], [9.582, 4.357, 8.865], [0.354, 4.46, 6.633], [2.343, 9.147, 12.479], [4.675, 0.869, 5.148], [4.265, 4.461, 6.317], [8.029, 3.025, 13.037], [3.661, 10.243, 5.753], [2.711, 5.818, 9.253], [8.454, 5.859, 7.04], [3.896, 7.093, 12.651], [5.608, 1.663, 7.485], [0.296, 2.85, 17.78], [6.298, 7.531, 6.737], [10.122, 4.836, 20.147], [6.571, 1.641, 23.915], [5.134, 8.748, 20.354], [5.133, 1.64, 22.389], [1.132, 3.205, 19.567], [10.389, 5.135, 22.385], [6.245, 10.389, 22.102], [9.016, 5.134, 23.853], [3.72, 6.895, 21.91], [10.383, 1.64, 22.386], [3.138, 6.01, 14.96], [5.131, 8.641, 22.395], [3.718, 10.393, 21.907], [7.718, 10.388, 23.487], [8.978, 3.38, 21.902], [9.267, 6.87, 19.614], [7.721, 6.888, 23.488], [7.722, 3.385, 23.485], [7.002, 10.148, 17.185], [4.986, 5.208, 20.318], [3.76, 8.645, 23.867], [6.479, 4.068, 16.834], [5.995, 3.344, 18.767], [8.971, 6.89, 21.903], [9.356, 0.062, 19.609], [3.524, 10.377, 19.823], [1.319, 8.64, 23.914], [2.368, 4.786, 20.047], [2.468, 6.89, 23.492], [4.093, 3.44, 19.749], [6.254, 3.388, 22.094], [2.475, 6.238, 17.324], [2.141, 0.368, 14.442], [2.567, 6.818, 19.568], [1.005, 3.388, 22.094], [6.577, 5.136, 23.915], [6.117, 1.19, 18.427], [8.48, 4.028, 17.599], [0.941, 8.253, 15.366], [2.47, 3.388, 23.488], [4.592, 4.604, 16.391], [0.711, 6.958, 18.836], [0.998, 6.89, 22.101], [2.495, 1.764, 19.942], [0.996, 10.391, 22.101], [5.984, 6.974, 19.74], [2.466, 10.391, 23.491], [9.012, 8.64, 23.858], [4.317, 7.134, 18.553], [2.546, 4.261, 16.283], [3.761, 1.64, 23.864], [3.727, 3.386, 21.906], [4.432, 6.671, 16.575], [6.246, 6.891, 22.104], [1.325, 5.137, 23.914], [10.382, 8.64, 22.387], [5.138, 5.137, 22.391], [9.936, 8.708, 20.275], [6.191, 2.07, 16.604], [4.431, 0.138, 18.031], [8.968, 10.39, 21.9], [9.126, 6.885, 17.493], [2.382, 8.806, 19.788], [6.572, 8.639, 23.918], [10.298, 1.731, 20.257], [10.28, 9.859, 11.684], [1.319, 1.643, 23.916], [6.349, 6.204, 17.368], [0.894, 9.445, 13.75], [7.752, 1.262, 19.557], [3.765, 5.139, 23.86], [9.012, 1.635, 23.86], [5.413, 0.056, 15.579], [7.593, 5.689, 19.912], [9.636, 5.083, 13.943], [2.932, 3.404, 18.036], [7.557, 8.143, 19.074], [5.697, 2.961, 13.064], [7.37, 8.054, 16.998], [4.941, 9.44, 11.819], [9.379, 1.563, 10.676], [8.954, 8.162, 11.205], [8.42, 0.915, 12.486], [8.748, 0.122, 15.81], [5.452, 8.263, 15.918], [5.009, 1.561, 20.24], [10.174, 7.329, 12.662], [8.125, 3.602, 19.88], [9.888, 0.244, 14.149], [2.302, 2.984, 14.799], [0.514, 6.945, 16.779], [7.177, 4.382, 14.951], [7.207, 0.524, 14.508], [9.661, 0.03, 17.685]]}, "structure_after_r2SCAN": {"cell_angstrom": [10.5, 10.5, 29.0], "elements": "Si O O Si Si Si Si O O Si Si O Si O O O O O O Si O O Si O O O O Si O Si O Si O O O O O O Si O O O Si O Si O Si Si O Si O Si Si O O Si O O O O O O O Si O Si O O O O O O O O O Hf Hf Hf O O O Hf O Hf O Hf O Hf Hf Hf O O O Hf O O Hf Hf O O Hf Hf O O O Hf O O Hf O O Hf O O O O O Hf Hf O O Hf O O Hf O O Hf Hf O O O O O O O O O O O Hf O O O Gd O O O O Gd Zr O O Zr Gd Zr O O O Gd O O Zr O O O", "tags": "0001100000110101011101100110010111110111010011111000110111100100101010101212122222122221221121121121212111221112112121221122122221112112112111221111111111111111111111", "positions_angstrom": [[0.76, 0.581, 5.776], [4.452, 4.374, 7.942], [8.65, 3.185, 6.665], [0.054, 5.836, 12.657], [9.15, 5.207, 10.15], [4.683, 7.5, 6.475], [5.706, 1.906, 5.868], [0.191, 9.733, 6.482], [2.17, 0.05, 5.123], [8.631, 1.666, 6.076], [6.632, 6.408, 10.424], [5.025, 6.358, 10.136], [9.533, 9.768, 7.625], [7.278, 7.219, 11.655], [4.379, 6.017, 5.862], [10.086, 4.877, 11.422], [1.183, 1.844, 6.701], [1.45, 1.206, 10.249], [7.501, 5.002, 10.386], [2.823, 1.956, 13.922], [5.341, 3.475, 5.604], [5.745, 10.245, 9.3], [3.224, 5.911, 13.26], [3.704, 10.429, 7.378], [3.813, 7.754, 7.831], [4.419, 1.954, 14.252], [9.461, 6.795, 9.884], [9.352, 4.511, 7.269], [2.787, 3.875, 5.965], [8.531, 4.09, 14.161], [4.206, 8.718, 5.485], [9.784, 3.961, 16.699], [10.142, 9.905, 9.152], [0.352, 5.157, 16.249], [9.282, 3.156, 15.347], [6.144, 1.392, 11.557], [7.197, 1.58, 5.325], [7.549, 9.81, 11.177], [3.222, 4.32, 9.062], [8.516, 9.006, 15.468], [8.646, 0.603, 7.318], [3.368, 3.553, 10.479], [1.56, 3.396, 6.912], [2.054, 3.38, 8.458], [3.75, 7.085, 9.334], [4.247, 4.717, 12.986], [3.587, 8.629, 11.8], [2.814, 1.989, 10.65], [3.209, 8.27, 10.259], [7.62, 7.162, 7.624], [9.89, 1.242, 5.082], [4.726, 0.668, 8.408], [6.036, 10.394, 10.917], [2.818, 1.94, 12.278], [8.622, 8.436, 7.621], [10.482, 0.531, 10.347], [7.06, 7.211, 9.099], [3.87, 1.295, 9.632], [1.653, 5.675, 12.815], [9.582, 4.357, 8.865], [0.354, 4.46, 6.633], [2.346, 9.373, 12.441], [4.675, 0.869, 5.148], [4.265, 4.461, 6.317], [8.047, 3.225, 12.912], [3.661, 10.243, 5.753], [2.71, 5.84, 9.255], [8.454, 5.859, 7.04], [3.849, 7.266, 12.624], [5.608, 1.663, 7.485], [0.168, 3.127, 17.722], [6.298, 7.531, 6.737], [10.069, 5.197, 20.006], [6.501, 1.995, 23.751], [5.076, 9.093, 20.198], [5.062, 1.994, 22.225], [1.069, 3.551, 19.452], [10.318, 5.489, 22.221], [6.175, 10.743, 21.938], [8.945, 5.488, 23.689], [3.649, 7.249, 21.746], [10.313, 1.993, 22.222], [3.059, 6.206, 14.876], [5.06, 8.995, 22.231], [3.647, 10.747, 21.743], [7.648, 10.742, 23.323], [8.907, 3.734, 21.738], [9.188, 7.213, 19.465], [7.651, 7.241, 23.324], [7.651, 3.738, 23.321], [6.908, 10.44, 17.065], [4.931, 5.537, 20.171], [3.689, 8.999, 23.703], [6.401, 4.368, 16.689], [5.91, 3.66, 18.613], [8.901, 7.244, 21.739], [9.287, 0.401, 19.483], [3.434, 10.742, 19.675], [1.249, 8.994, 23.75], [2.315, 5.139, 19.898], [2.398, 7.244, 23.328], [4.027, 3.788, 19.606], [6.184, 3.742, 21.93], [2.397, 6.524, 17.213], [2.178, 0.583, 14.485], [2.487, 7.154, 19.411], [0.934, 3.741, 21.93], [6.506, 5.49, 23.751], [6.042, 1.515, 18.291], [8.394, 4.372, 17.436], [0.911, 8.499, 15.231], [2.4, 3.741, 23.324], [4.508, 4.869, 16.318], [0.632, 7.304, 18.698], [0.927, 7.243, 21.937], [2.423, 2.11, 19.834], [0.925, 10.744, 21.937], [5.914, 7.31, 19.601], [2.396, 10.745, 23.327], [8.941, 8.994, 23.694], [4.248, 7.443, 18.421], [2.471, 4.541, 16.173], [3.691, 1.994, 23.7], [3.656, 3.74, 21.742], [4.359, 6.937, 16.47], [6.176, 7.244, 21.94], [1.254, 5.491, 23.75], [10.312, 8.994, 22.223], [5.067, 5.491, 22.227], [9.854, 9.049, 20.125], [6.162, 2.372, 16.48], [4.345, 0.498, 17.88], [8.897, 10.744, 21.736], [9.048, 7.179, 17.357], [2.342, 9.15, 19.619], [6.501, 8.993, 23.754], [10.219, 2.074, 20.12], [10.28, 10.005, 11.68], [1.248, 1.997, 23.752], [6.272, 6.484, 17.222], [0.907, 9.753, 13.711], [7.676, 1.564, 19.398], [3.694, 5.492, 23.696], [8.941, 1.988, 23.696], [5.278, 0.319, 15.489], [7.526, 6.036, 19.781], [9.611, 5.265, 13.874], [2.816, 3.719, 17.934], [7.479, 8.454, 18.921], [5.709, 3.146, 12.927], [7.294, 8.349, 16.846], [4.937, 9.538, 11.771], [9.383, 1.65, 10.518], [8.967, 8.259, 11.113], [8.421, 1.08, 12.391], [8.658, 0.457, 15.714], [5.358, 8.526, 15.806], [4.936, 1.9, 20.09], [10.162, 7.425, 12.529], [8.056, 3.926, 19.721], [9.891, 0.526, 14.102], [2.194, 3.229, 14.724], [0.436, 7.215, 16.655], [7.119, 4.603, 14.805], [7.124, 0.834, 14.399], [9.57, 0.354, 17.569]]}, "run_times": ["melt and quench of 2 cells with the learned potential PET-MAD, 64 runs (166 atoms): 2,068 to 4,930 s each on 4 vCPUs (AMD EPYC, Intel Xeon).", "r²SCAN relaxation in VASP, 128 runs (166 atoms): 1,004 to 11,550 s each on 16 vCPUs (AMD EPYC, Intel Xeon).", "HSE06 single point in VASP, 4 runs (166 atoms): 1,607 to 2,056 s each on 16 vCPUs (AMD EPYC, Intel Xeon)."]}